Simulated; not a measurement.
{"formula": "MoMnFe4", "space_group": "F-43m", "property": "electric field gradients and quadrupole couplings", "method": {"name": "r²SCAN", "program": "dft", "known_error": "In our tests on 74 crystals, none a known magnet or with a U, 83 quadrupole couplings lay typically 10% from the measured ones, but small ones can be far off, and in four salts with nearly degenerate d orbitals Fe's Mössbauer splittings were mostly 1.6 to 3 times too large."}, "notes": ["The gradients are for atoms at rest. Vzz is the tensor's principal value of largest size.", "The gradients are those of the magnetic state, whose order, uneven filling of the orbitals or slight distortion can give a site a gradient or an asymmetry that the structure's symmetry forbids. Where it makes a site's atoms differ, the largest is given.", "The remaining notes are on the crystal's structure and ground state.", "r²SCAN puts the magnetic metals Cr, Fe and Co too low in energy beside many of their compounds, so one that has been made can seem unstable, most of all where that element is among its competing phases.", "r²SCAN can give a metal moments that are too large, or that the real one lacks, and can choose the wrong order."], "values": {"sites": {"Mo": {"Vzz_1e21_V_per_m2": 0.0}, "Mn": {"Vzz_1e21_V_per_m2": 0.0}, "Fe": {"Vzz_1e21_V_per_m2": -6.83, "asymmetry": 0.0, "Vzz_axis": "along ⟨111⟩"}}}, "structure": {"cell": {"a": 6.744}, "sites": [["Mo", "4a", 0, 0, 0], ["Mn", "4c", 0.25, 0.25, 0.25], ["Fe", "16e", 0.6247, 0.6247, 0.6247]], "relaxed_in": "r²SCAN", "starting_structure": "a calculated one from the Alexandria database"}, "ground_state": {"method": "r²SCAN", "program": "dft", "energy_above_hull_meV_per_atom": 83, "magnetic_order": "ferrimagnetic"}, "notes_on_the_results": {"notes": ["Among the atoms of Fe, Vzz lies along 4 different directions.", "By Löwdin's projections, Fe's d orbitals hold 6.79 electrons, and dxy + dx²−y² − (dxz + dyz)/2 − dz² is −0.15, with z along the axis of Vzz. These counts move charge from anions to cations, so they compare only between sites with like neighbours, and to about 0.03 electron. A positive imbalance makes Vzz more positive, but uneven p orbitals, which aren't counted, often outweigh it."]}, "run_times": {"this_property": ["r²SCAN single point with electric field gradients, 2 runs (6 atoms, spin-polarised): 78 s (14×14×14 k-mesh) and 2.0 min (17×17×17 k-mesh) on 4 vCPUs (AMD EPYC).", "r²SCAN single point (6 atoms, 11×11×11 k-mesh, spin-polarised): 58 s on 4 vCPUs (Intel Xeon).", "Together these used 17 vCPU-minutes."]}}